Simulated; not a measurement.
{"step": "AlH3(N(CH3)3)* → AlH2(N(CH3)3)* + H*", "covered_by": "acac*, 4 in the cell, or 2.5 a nm²", "abbreviations": {"acac": "acetylacetonate, C5H7O2"}, "face": "Ru(0001)", "about": "Part of a network of reactions for the thermal atomic layer deposition of Ru on itself. The slab was cut from the crystal at rev-vdW-DF2's lattice (a = 2.711, c = 4.276 Å), and is 6.4 Å thick, with its lowest 50% of atoms held. In rev-vdW-DF2's tests of this slab with Cl, CO and an adatom, a finer k-mesh than the energies' moved an energy of adsorption by up to 0.01 eV (0.5%), a wider cell (where the site was the same) by 0.01 eV (0.6%), and more held layers by 0.07 eV (3.3%), where the percentages are of those energies' mean size.", "method": "Plane-wave PAW DFT in our DFT code. rev-vdW-DF2 made the structures and vibrations, from starts that learned potentials proposed, and r²SCAN+rVV10, optB88-vdW and RPBE are single points on those structures. optB88-vdW is close kin to rev-vdW-DF2, so their agreement shows little. RPBE has no dispersion, so it binds large fragments too weakly, to the slab and to each other. A star marks what is adsorbed. Energies are electronic, with no zero-point energy unless they say so. PET-MAD ran with D3 dispersion. The slab is Ru100, with its lowest 50 atoms held, in a cell of 1.59 nm² by 25 Å, with a dipole correction. Its k-mesh is 2×2 shifted for structures and 3×3 shifted for energies, which are extrapolated from a Gaussian smearing of 0.2 eV. Each energy had a search for lower electronic states. rev-vdW-DF2's also tested for a magnet, and the other methods have spin only where it found one. In a bond or a structure the slab's atoms are marked (s) and the layer's (l), and z is from the slab's highest atom under the layer alone. Atoms count as bonded within 1.22 times the sum of their covalent radii plus 0.1 Å, and hollows of different stacking aren't told apart. Wavenumbers are with the slab held still, so by the reduced mass the stretch of a bond to one of its atoms is too low, by up to about half where that atom is much the lighter. The layer is held still too, so the stretch of a heavy atom's bond to one of its light atoms can be several times too low. The layer's copies are spectators, and whatever the equation names is added to them. Every structure has that same count, which stay whole on the slab but are arranged anew, and its energy is taken against the layer alone, as its own search arranged it, which needn't be the lowest way. What is added can squeeze the spectators into the rest of a small cell, which can cost more than on a wide face at this coverage. Only a metal atom that is added, bare or in a complex, may bond to spectators, and not if one of its ligands is their like. Any other bond to one counts as another species, and so as another step. Whether such a layer would form, or last at a process's temperature, isn't tested here. Each reactant and product is at its lowest found, in a cell of its own with the whole layer. But AlH3(N(CH3)3)* was sought by landing the free molecule, so a lower form may lie behind a barrier. A path may pass through such a form, and the values still count from the given one.", "the_layer_alone_in_rev-vdW-DF2": {"copies_by_their_bonds": {"C to 1 Ru (×2); O to 1 Ru (×2)": 2, "C to 1 Ru (×3); O to 1 Ru; O to 2 Ru": 1, "C to 1 Ru; H to 1 Ru (×2); O to 1 Ru (×2)": 1}}, "search": "The learned potential PET-MAD began 18 scans and 40 guesses with the bonds half made, tried tops in 64 further arrangements of the spectators, and refined the lowest. DFT tried 3 of its lowest paths, and a lower one may exist. Moves between sites, of the spectators too, are taken to be faster than the step.", "known_errors": ["Against 15 barriers of small molecules on Ru, Rh, Ir and NiAl, derived from measurements (three are those of functionals that match molecular beams, one of them RPBE), the mean absolute error was 0.41 eV (46% of the mean size) in rev-vdW-DF2, 0.50 (55%) in r²SCAN+rVV10, 0.35 (39%) in optB88-vdW and 0.16 (18%) in RPBE. On average rev-vdW-DF2 put the 7 from the gas 0.56 eV (77%) too low, the 5 splittings on the surface 0.29 eV (31%) too low and the 3 recombinations 0.28 eV (22%) too high. In rev-vdW-DF2, 29 differences between them of over 0.2 eV (0.87 on average) were 58% off, and 86% had the right sign. So rev-vdW-DF2 missed our pass mark (0.2 eV and 25%, with differences under 50% off and 85% right in sign). RPBE met it. Trends between faces are barely tested. No measured case had a halogen, a precursor or a large ligand, or was on Mo or a silicide.", "In all 26 whole reactions that were checked against tabulated enthalpies (of metal halides, carbonyls and RuO₄), all four methods put the way from the gaseous precursor to the film too far uphill, by a mean 1.6 to 1.9 eV a molecule (47% to 57% of the mean size). Their spread doesn't show this error, and how it's shared among the steps is unknown.", "That check is of clean faces. Among spectators only two values were checked, water's binding among O on Ru and CO's barrier to burning among O on Rh (with 0.44 of a layer, against the measured 0.5), and the mean absolute error was 0.18 eV (20% of the mean size) in rev-vdW-DF2, 0.33 (37%) in r²SCAN+rVV10, 0.18 (21%) in optB88-vdW and 0.27 (30%) in RPBE. These are too few for a pass.", "A lower arrangement may exist. A fragment that is no step's reactant has seldom had such a start.", "Of 161 random states and tops on covered faces, a search twice as long from another seed found one lower by over 0.1 eV for 29 (18%), by 1.12 eV at most, and only a higher one for 25. It found one for 1 of the 2 that had none.", "In 14 random cases with no spin in the narrower cells, VASP's r²SCAN+rVV10 gave the saddles' heights over their two ends within 0.008 eV of this program's on average (1.0% of their mean size), and 0.04 eV at worst."], "outcome": "The top is a saddle that was converged on DFT's forces, with a negative curvature along its mode. DFT relaxations from its two sides gave the structures before and after it. Those could stop at 0.05 eV/Å, so either may be a shelf and no true minimum.", "top_above_the_reactants_eV": {"covered": {"rev-vdW-DF2": 0.31, "r²SCAN+rVV10": 0.31, "optB88-vdW": 0.18, "RPBE": -0.21, "range": "0.52 eV, 206% of their mean size (0.13 eV without RPBE)"}, "clean": {"rev-vdW-DF2": 0.1, "r²SCAN+rVV10": 0.11, "optB88-vdW": 0.12, "RPBE": 0.12}}, "top_above_the_free_molecule_eV": {"covered": {"rev-vdW-DF2": -2.94, "r²SCAN+rVV10": -3.37, "optB88-vdW": -3.11, "RPBE": -1.81, "range": "1.56 eV, 56% of their mean size (0.43 eV without RPBE)", "signs": "agree"}, "clean": {"rev-vdW-DF2": -4.06, "r²SCAN+rVV10": -4.65, "optB88-vdW": -3.84, "RPBE": -2.91}}, "rise_of_the_top_from_the_clean_face_eV": {"rev-vdW-DF2": 1.12, "r²SCAN+rVV10": 1.27, "optB88-vdW": 0.74, "RPBE": 1.11, "range": "0.53 eV, 50% of their mean size (0.53 eV without RPBE)", "signs": "agree"}, "entrance": "PET-MAD pressed the molecule through the layer onto the slab and lifted it off in several ways, and DFT relaxed only the highest point of the lowest one or two, with the height of its centre held and springs that keep its bonds from stretching far, which can raise it. A point whose layer then moved by over 0.8 Å is passed over, so the easiest way in may be lower. It lay 6.1 Å from the slab, and at -0.06 eV against the free molecule in rev-vdW-DF2. So no clear barrier over the gas was seen, but the potential may hide one further in. The layer moved by up to 0.7 Å in that relaxation, so a point further in may lie higher.", "rates": {"about": "By transition-state theory, at kT/h over the highest in free energy of the top and the two sides, with no tunnelling, diffusion or count of equivalent paths. Where two fragments meet, a constant is per site, and is to be multiplied by both coverages. The adsorbate's atoms vibrate harmonically on a rigid slab, with imaginary modes and those under 50 cm⁻¹ raised to that, which understates the entropy of what is loosely bound. They leave out the layer's own vibrations and the entropy of its arrangements. The products apart have no energy here, so no rise to them is counted.", "°C": [200, 300, 400], "forward": {"rev-vdW-DF2_zero_point_change_to_the_top_eV": -0.09, "rev-vdW-DF2_prefactor_over_the_top_at_300_°C_per_s": "1.7e+13", "log10_rate_constant_per_s": {"rev-vdW-DF2": [10.8, 11.3, 11.7], "r²SCAN+rVV10": [10.8, 11.3, 11.7], "optB88-vdW": [12.2, 12.5, 12.6], "RPBE": [13.0, 13.1, 13.1], "range": [2.2, 1.8, 1.4], "range_without_RPBE": [1.4, 1.2, 0.9]}}, "from_the_gas": {"about": "Of an ideal gas that is trapped at every collision, and then either leaves or takes this step, on 15 sites a nm². It assumes a free way to where the path begins, which may be a ready hole in the layer, so the real chance may be orders of magnitude lower.", "collisions_per_site_and_s_at_10_Pa": [8600.0, 7800.0, 7200.0], "log10_chance_per_collision_if_the_way_in_is_free": {"rev-vdW-DF2": [0.0, 0.0, 0.0], "r²SCAN+rVV10": [0.0, 0.0, 0.0], "optB88-vdW": [0.0, 0.0, 0.0], "RPBE": [0.0, 0.0, 0.0], "range": [0.0, 0.0, 0.0], "range_without_RPBE": [0.0, 0.0, 0.0]}}}, "in_rev-vdW-DF2": {"apart": {"AlH3(N(CH3)3)*": "Al to 3 Ru; H to 1 Ru (×3)", "H*": "H to 3 Ru"}, "along_the_path": {"before": {"eV_against_the_top_on_the_structures_mesh": -0.12, "parting_Al1–H15_Å": 1.85, "bonded": "Al to 3 Ru; H to 1 Ru (×3)"}, "top": {"eV_against_the_top_on_the_structures_mesh": 0.0, "parting_Al1–H15_Å": 2.5, "bonded": "Al to 3 Ru; H to 1 Ru (×3)"}, "after": {"eV_against_the_top_on_the_structures_mesh": -0.05, "parting_Al1–H15_Å": 3.03, "bonded": "Al to 3 Ru; H to 2 Ru; H to 1 Ru (×2)"}}, "at_the_top": {"bonds_to_the_slab_Å": {"Al1–Ru(s)": [2.4, 2.46, 2.52], "H15–Ru(s)": [1.69], "H16–Ru(s)": [1.73], "H17–Ru(s)": [1.72]}, "own_bonds_Å": {"Al1–N6": 2.02, "C2–N6": 1.49, "N6–C7": 1.49, "N6–C11": 1.49, "Al1–H16": 1.8, "Al1–H17": 1.83}, "bader_charge_e": 0.89, "bader_charges_e": {"Al1": 2.08, "C2": 0.25, "N6": -1.15, "C7": 0.26, "C11": 0.28}, "work_function_eV": {"the_layer_alone": 3.63, "with_it": 2.76}, "wavenumbers_cm-1": "414i 58 85 95 156 163 166 242 268 276 290 300 322 407 414 422 432 441 538 803 966 977 981 1042 1074 1088 1097 1221 1223 1227 1393 1404 1420 1427 1432 1442 1452 1456 1460 1559 1589 1675 2912 2922 2927 2997 3007 3016 3037 3045 3048", "to_the_nearest_spectators_Å": ["H16–H(l) 2.07", "H9–O(l) 2.16", "H8–H(l) 2.18"], "structure_Å": "Al1 0.00 0.00 1.73; C2 1.55 0.01 4.12; H3 2.09 -0.87 3.75; H4 1.99 0.91 3.65; H5 1.64 0.06 5.22; N6 0.12 -0.12 3.74; C7 -0.41 -1.42 4.23; H8 -1.48 -1.49 3.99; H9 0.11 -2.24 3.72; H10 -0.27 -1.48 5.32; C11 -0.66 0.99 4.35; H12 -0.65 0.89 5.45; H13 -1.70 0.96 3.99; H14 -0.21 1.95 4.08; H15 2.05 -1.37 1.29; H16 -0.02 1.80 1.64; H17 -1.69 -0.70 1.61; Ru(s) -1.50 -0.66 -0.10; Ru(s) 1.38 -0.70 -0.10; Ru(s) -0.08 1.74 -0.09; H(l) -1.08 3.30 2.59; O(l) -0.19 -3.36 1.90; H(l) -3.40 -1.04 3.06"}}, "notes": ["Some of the clean face's values are from a cell of another width.", "Where a top lies below the reactants or the products, the barrier is only the rise to the higher of those."], "doubts": ["Some of these results are doubtful; see the notes after them."], "notes_on_the_results": {"doubts": ["On PET-MAD 41 of 112 starts of AlH3(N(CH3)3)* on the clean face broke up, so it may split as it lands. Its state is only the lowest that stayed whole."]}, "run_times": ["a search for a fragment's layers with the learned potential PET-MAD (226 atoms): 8,138 s on 16 vCPUs (AMD EPYC).", "anneals by molecular dynamics, and relaxations with a learned potential, and not DFT (156 atoms): 108 s on one shared H100.", "relaxations with a learned potential, and not DFT (156 atoms): 3 s on one shared H100.", "rev-vdW-DF2 relaxation of a slab in our DFT code, 4 runs (156 atoms): 301 to 1,219 s each on 16 vCPUs (AMD EPYC).", "a run of our DFT code that needed more memory (156 atoms): 382 s on 16 vCPUs (AMD EPYC).", "rev-vdW-DF2 single point on a slab in our DFT code, with a search for lower electronic states (156 atoms): 546 s on 32 vCPUs (AMD EPYC).", "a search for a fragment's poses with the learned potential PET-MAD (117 atoms): 1,954 s on 16 vCPUs (Intel Xeon).", "a search for a step's saddles with the learned potential PET-MAD, 2 runs (117 to 173 atoms): 1,789 to 2,007 s each on 16 vCPUs (Intel Xeon).", "a search for a fragment's poses among spectators with the learned potential PET-MAD (173 atoms): 2,296 s on 16 vCPUs (AMD EPYC).", "rev-vdW-DF2 search for a saddle and its ends in our DFT code, with the learned potential PET-MAD choosing the steps (173 atoms): 2,660 s on 16 vCPUs (Intel Xeon).", "rev-vdW-DF2 single point on a slab in our DFT code, with a search for lower electronic states, 3 runs (156 to 173 atoms): 96 to 1,771 s each on 16 vCPUs (AMD EPYC, Intel Xeon).", "r²SCAN+rVV10 single point on a slab in our DFT code, with a search for lower electronic states, 2 runs (156 to 173 atoms): 575 to 891 s each on 16 vCPUs (AMD EPYC, Intel Xeon).", "optB88-vdW single point on a slab in our DFT code, with a search for lower electronic states, 2 runs (156 to 173 atoms): 125 to 174 s each on 16 vCPUs (AMD EPYC).", "RPBE single point on a slab in our DFT code, with a search for lower electronic states, 2 runs (156 to 173 atoms): 143 to 145 s each on 16 vCPUs (AMD EPYC).", "rev-vdW-DF2 force constants of an adsorbate by finite differences in our DFT code, 3 runs (173 atoms): 1,857 to 4,938 s each on 16 vCPUs (AMD EPYC, Intel Xeon)."]}